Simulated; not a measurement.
{"formula": "NiSO4", "space_group": "Pmn2_1", "property": "electric field gradients and quadrupole couplings", "method": {"name": "r²SCAN+U (U = 2.4 eV on Ni)", "program": "our DFT code", "known_error": "In our tests on 74 crystals, none a known magnet or with a U, 83 quadrupole couplings lay typically 10% from the measured ones, but small ones can be far off, and in four salts with nearly degenerate d orbitals Fe's Mössbauer splittings were mostly 1.6 to 3 times too large."}, "notes": ["The gradients are for atoms at rest. Vzz is the tensor's principal value of largest size. A coupling is the size of eQVzz/h, for the isotope's tabulated quadrupole moment Q (Stone, IAEA, INDC(NDS)-0833, 2021). A site's number counts its element's sites in the structure's order.", "The gradient at Ni is less sure than the known error says. In our repeats of gradients over 0.3 × 10²¹ V/m² that passed our other checks, our DFT code's and VASP's sizes differed by over a quarter at 17 of 48 sites of Ni and 12 of 44 of Ir, against 4% of all others.", "The gradients are those of the magnetic state, whose order, uneven filling of the orbitals or slight distortion can give a site a gradient or an asymmetry that the structure's symmetry forbids. Where it makes a site's atoms differ, the largest is given. An NQR line leaves out the hyperfine field of that order, which would split it.", "The remaining notes are on the crystal's structure and ground state.", "In our tests on oxides of divalent Mn or Ni, the gap in r²SCAN with a U was mostly too narrow, by up to 1.8 eV.", "r²SCAN+U can choose the wrong magnetic order, or give one to a crystal that really has none."], "values": {"sites": {"Ni": {"Vzz_1e21_V_per_m2": 2.18, "asymmetry": 0.18, "isotope": "61Ni", "quadrupole_coupling_size_MHz": 8.56, "highest_NQR_line_MHz": 4.3}, "S": {"Vzz_1e21_V_per_m2": -3.01, "asymmetry": 0.06, "isotope": "33S", "quadrupole_coupling_size_MHz": 5.05, "highest_NQR_line_MHz": 2.53}, "O1": {"Vzz_1e21_V_per_m2": 14.6, "asymmetry": 0.1, "Vzz_axis": "towards a neighbouring S", "isotope": "17O", "quadrupole_coupling_size_MHz": 9.01, "highest_NQR_line_MHz": 2.7}, "O2": {"Vzz_1e21_V_per_m2": 13.9, "asymmetry": 0.15, "Vzz_axis": "towards a neighbouring S", "isotope": "17O", "quadrupole_coupling_size_MHz": 8.62, "highest_NQR_line_MHz": 2.57}, "O3": {"Vzz_1e21_V_per_m2": 13.7, "asymmetry": 0.66, "Vzz_axis": "towards a neighbouring S", "isotope": "17O", "quadrupole_coupling_size_MHz": 8.47, "highest_NQR_line_MHz": 2.37}}}, "structure": {"cell": {"a": 5.761, "b": 4.707, "c": 4.63}, "sites": [["Ni", "2a", 0, 0.0564, 0], ["S", "2a", 0, 0.6605, 0.4206], ["O", "2a", 0, 0.3658, 0.3295], ["O", "2a", 0, 0.6925, 0.734], ["O", "4b", 0.204, 0.8164, 0.2895]], "relaxed_in": "r²SCAN+U (U = 2.4 eV on Ni)", "starting_structure": "a calculated one from the Open Quantum Materials Database"}, "ground_state": {"method": "r²SCAN+U", "program": "our DFT code", "energy_above_hull_meV_per_atom": 49, "magnetic_order": "antiferromagnetic"}, "notes_on_the_results": {"notes": ["By Löwdin's projections, O1's p orbital along the axis of Vzz holds 1.47 electrons, and the two across it 1.79 each on average; O2's p orbital along the axis of Vzz holds 1.46 electrons, and the two across it 1.78 each on average; O3's p orbital along the axis of Vzz holds 1.46 electrons, and the two across it 1.80 each on average. These counts move charge from anions to cations, so they compare only between sites with like neighbours, and to about 0.03 electron. In our tests such counts followed large changes of a gradient, but not always those of about 10%.", "The remaining notes are on the crystal's structure and ground state.", "The crystal lies 49 meV per atom above another structure of this formula, a measured one (COD 2310561) in space group Cmcm."]}, "run_times": {"this_property": ["Our DFT code, r²SCAN+U single point with electric field gradients (24 atoms, 150 k-points, spin-polarised): 25 s on 16 vCPUs (AMD EPYC).", "Our DFT code, r²SCAN+U single point (24 atoms, 150 k-points, spin-polarised): 32 s on 16 vCPUs (AMD EPYC).", "Together these used 15 vCPU-minutes."]}}